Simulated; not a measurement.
{"formula": "SrMg30NiO32", "space_group": "P4/mmm", "property": "relaxed structure and formation energy", "method": {"name": "r²SCAN+U (U = 2.4 eV on Ni)", "program": "dft", "known_error": "On oxides and halides with a U in our tests, it missed measured formation enthalpies by 0.03 eV per atom and volumes by 1% on average. Its competing phases and elements may have used any of our builds. Put on one zero, their energies agreed within 0.13 meV per atom in nine of ten, but about one magnetic run in fifty ended in another state."}, "notes": ["A learned potential took the relaxation's first steps, and DFT finished it. No distortion of lower symmetry was looked for, except any that an order of spins or orbitals brings, so the crystal may be unstable against one.", "The hull is built from a list of measured and predicted phases of these elements, in the same method. Most of those were relaxed by a learned potential and then loosely by DFT, which in a few left the potential's cell as it was.", "The energies of the metals with a U, and of O₂, F₂ and Cl₂, each have a shift that is fitted to measured formation enthalpies.", "A label such as Mg1 counts that element's sites, in the structure's order.", "The formation energy is relative to fcc Sr (ferromagnetic in r²SCAN, unlike the real metal; the moments lower that metal by about 8 meV per Sr atom), hcp Mg, Ni's fitted energy and O₂'s fitted energy.", "In our tests on oxides of divalent Mn or Ni, the gap in r²SCAN with a U was mostly too narrow, by up to 1.8 eV.", "r²SCAN+U can choose the wrong magnetic order, or give one to a crystal that really has none."], "caution": "Some of these results are doubtful; see the notes after them.", "values": {"formation_energy_eV_per_atom": -2.949, "energy_above_hull_meV_per_atom": 43, "band_gap_eV": 4.27, "density_g_per_cm3": 3.76, "volume_Å3_per_atom": 9.57, "magnetic_order": "ferromagnetic", "kind_of_order_is_decided_in_this_method": false, "net_moment_μB_per_formula_unit": 2.0, "dimensions_of_bonding": 3, "is_polar": false, "nearest_neighbours_Å": {"Mg–O": 1.95, "Ni–O": 2.1, "Sr–O": 2.3}, "neighbours": {"Sr": "6 O at 2.30 Å [SrO₆ octahedron]", "Mg1, Mg2 and Mg3": "6 O at 1.95 to 2.16 Å [MgO₆ octahedron, uneven bonds]", "Mg4": "6 O (2 at 1.95, 2 at 2.14 and 2 at 2.15 Å) [MgO₆ octahedron, uneven bonds]", "Mg5, Mg6, Mg7 and Mg8": "6 O at 2.07 to 2.18 Å [MgO₆ octahedron, angles 86 to 97°]", "Ni": "6 O (4 at 2.10 and 2 at 2.14 Å) [NiO₆ octahedron]", "O1 and O4": "5 Mg at 1.95 to 2.18 Å and 1 Sr at 2.30 Å", "O2 and O6": "5 Mg at 2.07 to 2.14 Å and 1 Ni at 2.10 to 2.14 Å", "O3, O5, O7 and O8": "6 Mg at 2.08 to 2.16 Å"}, "shortest_distances_of_other_pairs_Å": {"Mg–Ni": 2.93, "Mg–Mg": 2.94, "Sr–Mg": 3.06}, "lowest_mixture_of_other_formulas": [{"formula": "MgO", "space_group": "Fm-3m", "share_of_atoms": 0.844, "formation_energy_eV_per_atom": -3.047, "structure_is_from": "the Materials Project"}, {"formula": "Mg3NiO4", "space_group": "Pm-3m", "share_of_atoms": 0.125, "formation_energy_eV_per_atom": -2.607, "structure_is_from": "the Materials Project"}, {"formula": "SrO", "space_group": "Fm-3m", "share_of_atoms": 0.031, "formation_energy_eV_per_atom": -3.05, "structure_is_from": "the Materials Project"}], "energy_above_that_mixture_meV_per_atom": 43}, "structure": {"cell": {"a": 8.492, "c": 8.493}, "sites": [["Sr", "1a", 0, 0, 0], ["Mg", "1b", 0, 0, 0.5], ["Mg", "1d", 0.5, 0.5, 0.5], ["Mg", "2e", 0, 0.5, 0.5], ["Mg", "2f", 0, 0.5, 0], ["Mg", "4j", 0.2557, 0.2557, 0], ["Mg", "4k", 0.2507, 0.2507, 0.5], ["Mg", "8s", 0.2552, 0, 0.255], ["Mg", "8t", 0.2511, 0.5, 0.25], ["Ni", "1c", 0.5, 0.5, 0], ["O", "2g", 0, 0, 0.2705], ["O", "2h", 0.5, 0.5, 0.2521], ["O", "4i", 0, 0.5, 0.2536], ["O", "4l", 0.2706, 0, 0], ["O", "4m", 0.2538, 0, 0.5], ["O", "4n", 0.2525, 0.5, 0], ["O", "4o", 0.2512, 0.5, 0.5], ["O", "8r", 0.2501, 0.2501, 0.2496]], "relaxed_in": "r²SCAN+U (U = 2.4 eV on Ni)", "before_relaxation": {"source": "a calculated one from the Materials Project", "space_group": "P4/mmm", "cell": {"a": 8.595, "c": 8.597}, "sites": [["Sr", "1a", 0, 0, 0], ["Mg", "1b", 0, 0, 0.5], ["Mg", "1d", 0.5, 0.5, 0.5], ["Mg", "2e", 0, 0.5, 0.5], ["Mg", "2f", 0, 0.5, 0], ["Mg", "4j", 0.2557, 0.2557, 0], ["Mg", "4k", 0.2505, 0.2505, 0.5], ["Mg", "8s", 0.2551, 0, 0.2548], ["Mg", "8t", 0.2509, 0.5, 0.2497], ["Ni", "1c", 0.5, 0.5, 0], ["O", "2g", 0, 0, 0.2701], ["O", "2h", 0.5, 0.5, 0.2517], ["O", "4i", 0, 0.5, 0.2534], ["O", "4l", 0.2703, 0, 0], ["O", "4m", 0.2536, 0, 0.5], ["O", "4n", 0.2526, 0.5, 0], ["O", "4o", 0.2511, 0.5, 0.5], ["O", "8r", 0.2499, 0.2499, 0.2493]]}}, "notes_on_the_results": {"notes": ["Through its 6 O, Sr shares edges with 12 Mg, and corners with 6 Mg. Through its 6 O, each Mg shares edges with 0 to 1 Sr, 10 to 12 Mg and 0 to 1 Ni, and corners with 0 to 2 Sr, 2 to 6 Mg (Mg–O–Mg 173 to 180°) and 0 to 2 Ni. Through its 6 O, Ni shares edges with 12 Mg, and corners with 6 Mg.", "No other structure of this formula was found to lie lower.", "The magnetic order is undecided, since the lowest states are too close to rank with confidence. The spins lie 8.5 Å or more apart and hardly couple, so they would be paramagnetic at all but the lowest temperatures.", "The gap depends on the order: in r²SCAN+U and on the same k-points, another state, with opposed spins and no net moment, has a gap that is 0.06 eV wider.", "Occupations of the d shells' natural orbitals, out of 1 for each spin, with U = 2.4 eV on Ni: Ni, majority 1.00 × 5 and minority 1.00 × 3, 0.16, 0.15.", "Whether the band gap is direct is left open, since the calculated cell is nearly 32 copies of a smaller one, whose bands it folds together."]}, "run_times": {"relaxation_and_ground_state": ["The learned potential PET-OMat, first guess at the structure, which DFT may not use (64 atoms): 23 s on 4 vCPUs (AMD EPYC).", "r²SCAN+U single point, 11 runs (spin-polarised): from 10 s (64 atoms, 3×3×3 k-mesh) to 51 s (64 atoms, 54 k-points) on 16 vCPUs, summing to 5.6 min.", "r²SCAN+U single point (64 atoms, 3×3×3 k-mesh, light settings): 22 s on 4 vCPUs (Intel Xeon).", "r²SCAN+U relaxation (64 atoms, 3×3×3 k-mesh, spin-polarised, 5 steps): 28 s on 16 vCPUs (Intel Xeon).", "r²SCAN+U single point with band energies, 3 runs (64 atoms, 90 k-points, spin-polarised): from 35 s (bands at 12 k-points) to 81 s (bands at 52 k-points) on 16 vCPUs, summing to 2.5 min.", "Together these used 2.3 vCPU-hours."]}}